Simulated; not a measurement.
{"formula": "Rb2BeGeBr6", "space_group": "R3", "property": "Bader charges", "method": {"name": "r²SCAN+rVV10, with Bader's analysis of the density", "program": "our DFT code", "known_error": "In our tests on over 100 crystals, our DFT code's and VASP's mean charges of an element differed by 0.01 e in the median, and by about 0.3 e at most, in perchlorates, where our DFT code's match a calculation with all the electrons."}, "notes": ["Sites are numbered by element in the order of the structure's list, and are given only where an element's atoms differ by 0.05 e or more.", "A Bader charge is not an oxidation state: in a salt it's usually smaller, and in an alloy it also counts how the atoms share the space.", "Our own script averages the atoms' charges, and gives any maximum of the density on a bond between two like atoms of a non-metal or metalloid to those atoms.", "The remaining notes are on the crystal's structure and ground state.", "The gap of a halide in r²SCAN+rVV10 is typically 25 to 35% too narrow, by our tests."], "caution": "The crystal's structure or ground state is in some doubt; see the notes after the results.", "structure": {"cell": {"a": 7.494, "c": 20.635}, "sites": [["Rb", "3a", 0, 0, 0], ["Rb", "3a", 0, 0, 0.4985], ["Be", "3a", 0, 0, 0.2042], ["Ge", "3a", 0, 0, 0.7478], ["Br", "9b", 0.1383, 0.8042, 0.3538], ["Br", "9b", 0.1486, 0.3496, 0.8619]], "relaxed_in": "r²SCAN+rVV10", "starting_structure": "a calculated one from the Alexandria database"}, "values": {"mean_charges_e": {"Rb": 0.88, "Be": 1.69, "Ge": 0.96, "Br": -0.73}, "charges_of_unlike_sites_e": {"Br1": -0.62, "Br2": -0.85}, "mean_basin_volumes_Å3": {"Rb": 31.6, "Be": 2.5, "Ge": 19.1, "Br": 41.5}}, "ground_state": {"method": "r²SCAN+rVV10", "program": "our DFT code", "energy_above_hull_meV_per_atom": 49, "magnetic_order": "none"}, "notes_on_the_results": {"notes": ["The remaining notes are on the crystal's structure and ground state.", "The crystal's relaxation moved far from the starting structure."]}, "run_times": {"this_property": ["Our DFT code, r²SCAN+rVV10 single point with Bader charges (10 atoms, 5×5×5 k-mesh): 37 s on 4 vCPUs (AMD EPYC)."]}}